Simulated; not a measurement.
{"formula": "Cs2Ni3F8", "space_group": "C2/m", "property": "effective masses", "method": {"name": "r²SCAN+U without spin–orbit coupling or phonons, as the bare bands' conductivity masses, averaged over each edge's carriers at 300 K", "program": "The DFT code and BoltzTraP2 26.3.1"}, "notes": ["A carrier's mass is the harmonic mean over directions.", "The distance to the next band is the least at one k-point, among the states within 0.1 eV of the edge.", "A density-of-states mass is that of one band with both spins which would hold as many carriers.", "The moments are held in their order, which a real crystal may have lost at 300 K. Another order, even of nearly the same energy, can halve or double a heavy mass.", "Values are capped at 50 mₑ. A heavier mass is only rough, and the interpolation's noise can make it far too light.", "These masses can depend strongly on the U, and with the same U two codes differed by a quarter in one of our tests. Real carriers in such a crystal may hop as small polarons, which are left out.", "Coordinates of k are in the reciprocal axes of the conventional cell.", "The remaining notes are on the crystal's structure and ground state.", "In our tests on five chlorides and bromides, the gap in r²SCAN with a U was up to 1.5 eV too narrow. We have tested no fluoride, whose gap may be several eV too narrow.", "r²SCAN+U can choose the wrong magnetic order, or give one to a crystal that really has none."], "caution": "Some of these results are doubtful; see the notes after them.", "structure": {"cell": {"a": 13.901, "b": 6.248, "c": 5.392, "beta": 107.94}, "sites": [["Cs", "4i", 0.2735, 0, 0.8141], ["Ni", "2a", 0, 0, 0], ["Ni", "4h", 0, 0.2547, 0.5], ["F", "4i", 0.0796, 0, 0.3959], ["F", "4i", 0.4111, 0, 0.5293], ["F", "8j", 0.0786, 0.219, 0.8752]], "relaxed_in": "r²SCAN+U (U = 2.4 eV on Ni)", "starting_structure": "a calculated one from the Alexandria database"}, "values": {"electron_mass_mₑ": 36, "electron_masses_by_direction_mₑ": {"along b": 24, "at 23° from [10−1]": 32, "at 27° from [101]": "over 50"}, "electron_density_of_states_mass_mₑ": 19, "effective_density_of_conduction_states_at_300_K_per_cm3": 2e+21, "conduction_bottom_at": "near k = (0, 0.27, 0)", "distance_to_the_next_conduction_band_of_its_spin_eV": 0.0, "distance_to_the_conduction_bottom_of_the_other_spin_eV": 0.12, "hole_mass_mₑ": 39, "hole_masses_by_direction_mₑ": {"at 18° from [10−1]": 23, "at 31° from [101]": 44, "along b": "over 50"}, "hole_density_of_states_mass_mₑ": 14, "effective_density_of_valence_states_at_300_K_per_cm3": 1.3e+21, "valence_top_at": "zone-boundary point k = (0, 0, 0.5)", "distance_to_the_next_valence_band_of_its_spin_eV": 0.11, "distance_to_the_valence_top_of_the_other_spin_eV": 0.12}, "ground_state": {"method": "r²SCAN+U", "program": "dft", "energy_above_hull_meV_per_atom": 50, "magnetic_order": "ferrimagnetic", "kind_of_order_is_decided_in_this_method": false}, "notes_on_the_results": {"notes": ["Electrons, whose edge lies at a point near k = (0, 0.27, 0): 24.0 mₑ along b, 31.8 at 23° from [10−1] and 89 at 27° from [101], with a harmonic mean of 35.6. Their density-of-states mass, that of one band with both spins which would hold as many carriers as all their valleys do, is 18.8 mₑ. At the edge's own wavevector, the next band of its spin lies 0.18 eV higher. Among the states within 0.1 eV of the edge, that vertical distance falls to zero. The other spin's edge lies about 0.12 eV higher.", "Holes, whose edge lies at the zone-boundary point k = (0, 0, 0.5): 23.0 mₑ at 18° from [10−1], 44.0 at 31° from [101] and 88 along b, with a harmonic mean of 38.7. Their density-of-states mass, that of one band with both spins which would hold as many carriers as all their valleys do, is 13.6 mₑ. At the edge's own wavevector, the next band of its spin lies 0.12 eV lower. Among the states within 0.1 eV of the edge, that vertical distance falls to about 0.11 eV. The other spin's edge lies about 0.12 eV lower.", "HSE06 puts the conduction bottom at Γ, so the electrons' masses may differ from these.", "HSE06 puts the valence top at zone-boundary point k = (0.5, 0.5, −0.5), so the holes' masses may differ from these.", "The remaining notes are on the crystal's structure and ground state.", "The magnetic order is undecided, since the lowest states are too close to rank with confidence."], "on_the_method": {"known_error": "We have no test on magnets or on bands as narrow as its electrons' and holes', whose masses depend strongly on the functional and the U, and whose real carriers often hop as small polarons."}}, "run_times": {"this_property": ["r²SCAN+U single point with band energies, 6 runs (13 atoms, 160 k-points, spin-polarised): from 11 s (bands at 76 k-points) to 86 s (bands at 320 k-points) on 16 vCPUs, summing to 3.6 min.", "BoltzTraP2, band interpolation and Boltzmann transport (13 atoms, 16 bands, 410 irreducible k-points): 11 s on 4 vCPUs (AMD EPYC).", "Together these used 58 vCPU-minutes."]}}